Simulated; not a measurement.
{"subject": "Segregation of Si in place of Al to the coincidence interface of Al-terminated θ-CuAl2(001) with Ta-terminated WC-type TaN(0001)", "series": ["Guests in place of Al at the coincidence interface of Al-terminated θ-CuAl2(001) with Ta-terminated WC-type TaN(0001), in which the guest changes", "Si in place of Al at the interfaces of CuAl2 (θ phase), in which the other material or the faces that meet changes"], "method": "Plane-wave PAW r²SCAN, at a cutoff of 510 eV, with no spin–orbit coupling, zero-point energy or entropy. The periodic cell has 198 sites and one guest for every 1.08 nm² of the interface, 8.5 Å from its images. Its size is fixed, and its second interface, whose atoms are held, is 13.0 Å away across the CuAl2. The learned potential PET-MAD proposed forms at the interface from 83 starts. r²SCAN relaxed 8 of those forms, mostly the likeliest to be lowest. The perfect crystal, in a cell of 96 sites, was searched likewise. Throughout, the perfect crystal included, the guest replaces one Al atom. It may prefer another sort of site, which isn't compared here. A guest beside a vacancy wasn't tried, and a large one may lie lower there. Nor was it tried on the sites of the TaN or inside that, where it may lie lower. Relaxations ran to 0.015 eV/Å, looser than the program's default, on 4 k-points with a Gaussian smearing of 0.25 eV. Each energy is a single point on 22 k-points, at a smearing of 0.15 eV, with a search for lower electronic states, extrapolated to no smearing. In those the program solves a few k-points and interpolates to the rest, which isn't its default, and the search's trials take a coarser mesh. The other cells' meshes are about as dense. The other methods are such single points on r²SCAN's lowest structures, scaled to their own volume of CuAl2: PBEsol (480 eV, lengths × 1.0011) and RPBE (480 eV, lengths × 1.0199). Neighbours are an element's atoms up to 1.25 times as far as its nearest. A Bader charge is left out where the program warned that the basins are ill-defined. A segregation energy is a form's energy less that of the guest's lowest form in the perfect crystal, so a negative one means that the interface binds it. Whether the guest would dissolve or precipitate isn't tested.", "known_errors": "In our tests on 6 cases at interfaces, twice the area moved the lowest segregation energy by 0.04 eV on average (8% of the mean size, and at most 0.11 eV), and the change in the work of separation by 0.07 eV on average (8% of the mean size, and at most 0.18 eV). Harder searches on other potentials found a form over 0.05 eV lower, in the bulk or at the interface, in none of 20 random cases, and on the faces in 4 of 20. None of those tests had a compound wire or SiO2. ", "lab_check": "Too few measurements could be compared to pass or fail our segregation energies at interfaces. Against the only one, a loosely measured enthalpy at Al's interface with Al₂O₃, r²SCAN bound the guest too weakly, by 57% of the measured size.", "clean_interface": {"method": "r²SCAN", "surface_cells_of_wire_and_partner": [3, 15], "angle_between_their_shortest_lattice_vectors_deg": 15.0, "wire_strain_percent": 0, "partner_principal_strains_percent": [0.1, -3.7], "wire_thickness_A": 13.0, "partner_thickness_A": 11.0, "wire_atoms_in_a_full_layer": 18, "wire_atoms_added_at_the_interface": 3, "wires_outer_layers": [{"atoms": 15, "spacing_from_the_partners_first_layer_A": 2.29}], "pairs_across_the_interface": {"Al-N": {"shortest_A": 3.65}, "Al-Ta": {"shortest_A": 2.73, "within_3.49_A": {"pairs_per_nm2": 41.7, "mean_A": 2.83}}, "Cu-Ta": {"shortest_A": 4.0}}, "work_of_separation_J_m2": 4.26, "parted_face": "The faces keep the interface's own arrangement or number of atoms, so they aren't both perfect.", "work_of_adhesion_against_a_perfect_face_J_m2": 3.75, "work_of_parting_one_layer_within_the_wire_J_m2": 2.36, "found_by": "learned potentials' searches over translations and the number of the wire's formula units, with the lowest forms relaxed in r²SCAN. The orientation and termination were chosen, and the interface was kept sharp.", "antisites": "Unlike atoms of the wire have changed places beside the clean interface, so some may lie on the other element's sites. Sites here are named by their atoms in the clean cell. So a guest or vacancy in such an atom's place is really on the other sublattice, and its binding includes that antisite's removal, while the other element in its place restores the crystal's order."}, "in_the_perfect_crystal": [{"form": "in place of Al", "r²SCAN": {"site_without_the_guest": {"neighbours": "4 Cu at a mean 2.56 Å and 11 Al at a mean 3.04 Å", "Voronoi_volume_A3": 15.6}, "guest_to_neighbours_A": {"Cu": [2.51, 2.51, 2.51, 2.52], "Al": [2.57, 2.82, 2.82, 3.11, 3.11, 3.11, 3.11]}, "guest_Voronoi_volume_A3": 15.1, "largest_move_of_the_host_A": 0.14, "guest_Bader_charge_e": -0.69, "guest_Hirshfeld_moment_muB": 0.0}, "PBEsol": {"guest_Hirshfeld_moment_muB": 0.0}, "RPBE": {"guest_Hirshfeld_moment_muB": 0.0}}], "at_the_interface": [{"form": "in place of Al, 1.1 Å from the plane", "such_places_per_nm2": 0.93, "r²SCAN": {"site_without_the_guest": {"neighbours": "1 Cu at a mean 2.36 Å, 3 Ta at a mean 2.77 Å and 7 Al at a mean 2.91 Å", "Voronoi_volume_A3": 16.4}, "guest_to_neighbours_A": {"Cu": [2.28], "Ta": [2.64, 2.65, 2.7], "Al": [2.74, 2.85, 2.85, 2.86, 3.02, 3.05, 3.24]}, "guest_Voronoi_volume_A3": 15.8, "largest_move_of_the_host_A": 0.2, "guest_Bader_charge_e": -1.17, "guest_Hirshfeld_moment_muB": 0.0, "segregation_energy_eV": -0.49}, "PBEsol": {"guest_Hirshfeld_moment_muB": 0.0}, "RPBE": {"guest_Hirshfeld_moment_muB": 0.0}}, {"form": "in place of Al, 1.1 Å from the plane", "such_places_per_nm2": 0.93, "r²SCAN": {"site_without_the_guest": {"neighbours": "1 Cu at a mean 2.39 Å, 7 Al at a mean 2.87 Å and 3 Ta at a mean 2.76 Å", "Voronoi_volume_A3": 15.7}, "guest_to_neighbours_A": {"Cu": [2.34], "Al": [2.61, 2.67, 2.8, 2.83, 3.0, 3.1, 3.14], "Ta": [2.64, 2.66, 2.74]}, "guest_Voronoi_volume_A3": 15.2, "largest_move_of_the_host_A": 0.15, "guest_Bader_charge_e": -1.46, "guest_Hirshfeld_moment_muB": 0.0, "segregation_energy_eV": -0.43}}, {"form": "in place of Al, 1.1 Å from the plane", "such_places_per_nm2": 0.93, "r²SCAN": {"site_without_the_guest": {"neighbours": "1 Cu at a mean 2.38 Å, 3 Ta at a mean 2.80 Å and 7 Al at a mean 2.88 Å", "Voronoi_volume_A3": 16.4}, "guest_to_neighbours_A": {"Cu": [2.31], "Ta": [2.66, 2.66, 2.77], "Al": [2.81, 2.84, 2.86, 2.87, 2.89, 3.0, 3.04]}, "guest_Voronoi_volume_A3": 15.8, "largest_move_of_the_host_A": 0.14, "guest_Hirshfeld_moment_muB": 0.0, "segregation_energy_eV": -0.33}}, {"form": "in place of Al, 1.1 Å from the plane", "such_places_per_nm2": 0.93, "r²SCAN": {"site_without_the_guest": {"neighbours": "1 Cu at a mean 2.48 Å, 7 Al at a mean 2.87 Å and 3 Ta at a mean 2.82 Å", "Voronoi_volume_A3": 16.5}, "guest_to_neighbours_A": {"Cu": [2.36], "Ta": [2.64, 2.69, 2.75], "Al": [2.7, 2.73, 2.84, 2.85, 2.92, 3.01, 3.14]}, "guest_Voronoi_volume_A3": 15.6, "largest_move_of_the_host_A": 0.26, "guest_Hirshfeld_moment_muB": 0.0, "segregation_energy_eV": -0.29}}, {"form": "in place of Al, 1.2 Å from the plane", "such_places_per_nm2": 0.93, "r²SCAN": {"site_without_the_guest": {"neighbours": "1 Cu at a mean 2.44 Å, 7 Al at a mean 2.92 Å and 3 Ta at a mean 2.84 Å", "Voronoi_volume_A3": 17.3}, "guest_to_neighbours_A": {"Cu": [2.35], "Ta": [2.66, 2.69, 2.7], "Al": [2.78, 2.8, 2.82, 2.91, 2.93, 3.04, 3.37]}, "guest_Voronoi_volume_A3": 16.4, "largest_move_of_the_host_A": 0.22, "guest_Hirshfeld_moment_muB": 0.0, "segregation_energy_eV": -0.28}}, {"form": "in place of Al, 1.2 Å from the plane", "such_places_per_nm2": 0.93, "r²SCAN": {"site_without_the_guest": {"neighbours": "8 Al at a mean 2.90 Å, 3 Ta at a mean 2.84 Å and 2 N at a mean 4.24 Å", "Voronoi_volume_A3": 17.7}, "guest_to_neighbours_A": {"Ta": [2.66, 2.71, 2.75], "Al": [2.72, 2.74, 2.79, 2.89, 2.91, 2.91, 2.96], "N": [3.61]}, "guest_Voronoi_volume_A3": 17.2, "largest_move_of_the_host_A": 0.23, "guest_Bader_charge_e": -1.55, "guest_Hirshfeld_moment_muB": 0.0, "segregation_energy_eV": -0.25}}, {"form": "in place of Al, 1.2 Å from the plane (the roomiest site)", "such_places_per_nm2": 0.93, "r²SCAN": {"site_without_the_guest": {"neighbours": "1 Cu at a mean 2.76 Å, 7 Al at a mean 2.95 Å and 3 Ta at a mean 2.87 Å", "Voronoi_volume_A3": 18.3}, "guest_to_neighbours_A": {"Cu": [2.49], "Ta": [2.67, 2.7, 2.78], "Al": [2.71, 2.72, 2.9, 2.93, 2.96, 3.08]}, "guest_Voronoi_volume_A3": 17.2, "largest_move_of_the_host_A": 0.43, "guest_Hirshfeld_moment_muB": 0.0, "segregation_energy_eV": -0.11}}, {"form": "in place of Al, 3.5 Å from the plane (the tightest site)", "such_places_per_nm2": 0.93, "r²SCAN": {"site_without_the_guest": {"neighbours": "5 Cu at a mean 2.60 Å and 6 Al at a mean 2.85 Å", "Voronoi_volume_A3": 15.2}, "guest_off_that_site_A": 0.44, "guest_to_neighbours_A": {"Cu": [2.36, 2.38, 2.5, 2.55, 2.86], "Al": [2.58, 2.61, 2.67, 2.78, 3.21]}, "guest_Voronoi_volume_A3": 14.3, "largest_move_of_the_host_A": 0.64, "guest_Bader_charge_e": -0.95, "guest_Hirshfeld_moment_muB": 0.0, "segregation_energy_eV": -0.09}}], "lowest_form": {"segregation_energy_eV": {"r²SCAN": -0.49, "PBEsol": -0.42, "RPBE": -0.4}, "agreement": "The methods agree on the sign. In r²SCAN, PBEsol and RPBE the interface binds the guest. They span 0.09 eV, or 18% of the largest."}, "cohesion": {"method": "The cell is parted between its two materials by 13 Å of vacuum, with a dipole correction, and relaxed. The change in the work of separation is the guest's energy on the faces less that in its lowest form at the interface (Rice and Wang's measure), so a positive one strengthens it and a negative one embrittles it. This is ideal brittle parting, with no plasticity, and it matters only as far as the guest gathers there. r²SCAN relaxed 12 of the potential's forms on the faces. The two materials stay joined at the cell's second interface.", "lab_check": "This sort missed its lab check, of the sign of a guest's effect on adhesion. With the guest in the lowest form that counted on either face, r²SCAN (in some cases r²SCAN+rVV10) had the right sign in 12 of 13 cases where it lowers a measured adhesion, and in 6 of 11 where it raises one (3 of 11 before we found values on oxides' faces unsound, and stopped counting them). With the guest kept on the wire's face those were 9 of 13 and 9 of 11. Most of the measurements are loose, and a bare face can be far more reactive than a real one.", "doubts": ["Some of these results are doubtful; see the notes after them."], "with_the_guest_on_the_face_of_the_wire": {"form": "0.4 Å beyond the outermost plane of the face of CuAl2, with one Al site left empty 2.4 Å away", "r²SCAN": {"site_without_the_guest": {"neighbours": "5 Al at a mean 2.75 Å and 1 Cu at a mean 2.68 Å"}, "guest_off_that_site_A": 2.37, "guest_to_neighbours_A": {"Al": [2.43, 2.46, 2.48, 2.72]}, "largest_move_of_the_host_A": 1.34, "guest_Hirshfeld_moment_muB": 0.0, "change_in_work_function_eV": 0.16, "segregation_energy_eV": -0.61}, "PBEsol": {"guest_Hirshfeld_moment_muB": 0.0}, "RPBE": {"guest_Hirshfeld_moment_muB": 0.0}, "change_in_work_of_separation_eV_per_guest": {"r²SCAN": -0.12, "PBEsol": 0.11, "RPBE": -0.12}}, "with_the_guest_on_the_face_of_the_other_material": {"form": "1.9 Å beyond the outermost plane of the face of TaN, with one Al site left empty on the other face", "r²SCAN": {"site_without_the_guest": {"neighbours": "2 Cu at a mean 2.55 Å and 7 Al at a mean 2.87 Å"}, "guest_to_neighbours_A": {"Ta": [2.56, 2.58, 2.59], "N": [3.41]}, "largest_move_of_the_host_A": 0.43, "guest_Bader_charge_e": -0.71, "guest_Hirshfeld_moment_muB": 0.1, "change_in_work_function_eV": 0.01}, "PBEsol": {"guest_Hirshfeld_moment_muB": 0.0}, "RPBE": {"guest_Hirshfeld_moment_muB": 0.0}}, "notes_on_the_results": {"doubts": ["A form that counts on the faces moves three or more of the host's atoms by over 0.6 Å in this narrow cell, so its energy may depend on the coverage. ", "In r²SCAN, on the faces, the cell without the guest is magnetic, which may be an artefact.", "The clean CuAl2 parts more easily within itself, so this isn't where the joint would break, and its own atoms may also gain by staying on the other face.", "So its faces are metastable, and the value of a guest that disturbs them is unsure by up to about 1.5 eV."]}}, "structure": {"about": "The lowest form at the interface, relaxed in r²SCAN, in Å, from the guest outwards. The interface is normal to z.", "cell": [[6.001, 6.001, 0.0], [-12.001, 6.001, 0.0], [-0.927, -0.064, 23.993]], "atoms": "Si 0.00 0.00 0.00; Cu 0.60 -1.03 -1.95; Ta 1.59 0.31 2.08; Ta -1.24 1.11 2.07; Ta -0.42 -1.69 2.06; Al 1.94 1.93 -0.22; Al -0.88 2.71 -0.20; Al 2.72 -0.85 -0.21; Al -1.99 -2.03 -0.29; Al -2.92 0.73 -0.24; Al 0.85 -2.92 -0.27; Al -0.31 1.17 -3.00; N -0.04 -0.08 3.53; Ta 0.78 3.10 2.06; Cu -2.41 2.25 -2.05; Ta -3.23 -0.90 2.04; Al -1.41 -1.86 -3.21; Ta 2.38 -2.50 2.10; Al 2.70 0.12 -3.03; Cu 2.71 -2.39 -2.13; Al -3.22 0.13 -3.06; Cu 0.67 -0.76 -4.32; N 1.97 1.93 3.54; Cu -0.43 3.82 -2.40; N -0.84 2.72 3.54; N -2.04 -2.07 3.53; N 2.77 -0.88 3.54; N -2.84 0.71 3.53; N 0.77 -2.88 3.54; Cu 3.65 2.17 -1.92; Al 1.77 3.07 -3.12; Ta 3.58 2.32 2.08; Cu 0.92 -3.12 -3.57; Ta 4.37 -0.49 2.05; Ta -2.03 3.91 2.06; Ta -4.05 1.91 2.06; Al 4.82 1.05 -0.18; Ta 0.37 -4.48 2.06; Al -3.64 3.49 -0.23; Al -4.91 -1.32 -0.28; Al 3.58 -3.75 -0.20; Ta 1.57 0.32 4.98; Ta -1.23 1.12 4.98; Ta -0.43 -1.68 4.97; Cu -2.30 2.25 -4.36; Al -1.31 0.17 -5.51; Al 5.44 -1.72 -0.20; Al -5.69 1.50 -0.23; Al 1.66 1.19 -5.55; Ta 0.77 3.12 4.98; Ta -3.23 -0.88 4.98; Al 2.26 -4.95 -2.56; Al 4.87 -1.79 -3.05; N 4.77 1.12 3.53; Ta 2.37 -2.49 4.98; Cu 3.72 2.08 -4.37; Al -2.72 4.57 -3.02; N -4.83 -1.29 3.53; N -3.64 3.51 3.54; Al -4.73 2.63 -3.08; Al 2.70 -1.87 -5.29; Al -0.19 3.12 -5.40; N 3.57 -3.69 3.54; Al 5.53 0.92 -2.90; Al -0.30 -2.85 -5.64; Ta -6.03 -0.10 2.08; N -0.04 -0.08 6.43; Ta 5.17 -3.30 2.07; Ta 3.18 -5.30 2.09; Ta 3.57 2.32 4.97; Al -3.24 -1.85 -5.49; Ta 4.37 -0.48 4.97; Ta -2.03 3.91 4.98; Ta -4.03 1.91 4.98; Ta 0.37 -4.49 4.98; Cu -5.23 -0.86 -4.15; Cu 3.79 -3.83 -4.06; N 5.56 -1.68 3.54; N -5.64 1.51 3.54; Cu 0.78 -0.80 -6.76; N 1.96 1.92 6.43; N -0.83 2.72 6.44; N 2.77 -0.88 6.42; Al -4.34 1.17 -5.42; N -2.04 -2.08 6.43; N -2.83 0.72 6.44; N 0.77 -2.88 6.42; Al 4.63 -0.01 -5.42; Al -6.70 0.58 -2.65; Cu 7.02 -1.11 -1.91; Al 1.66 -4.73 -5.46; Cu -2.20 2.21 -6.74; Al 7.56 0.35 -0.10; Ta 7.17 -1.30 2.10; Al -7.60 -0.52 -0.25; Al -3.16 4.23 -5.60; Ta -6.03 -0.09 4.98; Ta 5.17 -3.29 4.99; Ta 3.17 -5.29 4.98; Cu 3.68 2.02 -6.77; Ta 1.57 0.32 7.87; Ta -0.43 -1.68 7.88; N 4.77 1.12 6.42; Ta -1.23 1.12 7.91; Al -1.42 -1.73 -7.76; Al -0.30 1.09 -8.05; Cu 6.88 -0.85 -4.25; N -4.83 -1.28 6.44; N -3.63 3.51 6.44; N 3.57 -3.68 6.43; Al -3.25 0.09 -7.65; N 7.56 0.32 3.54; N -7.63 -0.48 3.54; Al 5.77 -2.88 -5.45; Al 1.78 -2.88 -7.75; Cu 3.74 -3.86 -6.54; Ta 0.77 3.12 7.91; Cu -5.32 -0.92 -6.63; Ta 2.37 -2.49 7.87; Ta -3.23 -0.88 7.91; N 5.57 -1.69 6.43; N -5.63 1.52 6.44; Al 1.74 3.13 -8.00; Ta 7.17 -1.29 4.98; Al 2.60 0.24 -8.52; Ta 3.57 2.32 7.88; Ta 4.37 -0.49 7.87; Al -7.31 0.11 -5.29; Ta -2.03 3.91 7.89; Ta 0.37 -4.48 7.88; Ta -4.03 1.91 7.90; Al 4.56 -1.70 -7.78; Cu 0.50 -1.22 -9.10; N -0.03 -0.09 9.32; Al -4.31 3.10 -7.70; Cu 6.73 -0.83 -6.62; Al -1.08 3.88 -8.61; Cu -2.57 1.90 -9.09; N 2.77 -0.88 9.27; N 1.98 1.92 9.32; N 0.76 -2.89 9.30; N -2.04 -2.08 9.33; Al 5.83 1.18 -7.77; N -0.84 2.73 9.37; N -2.82 0.71 9.36; Al -6.24 1.17 -7.62; N 7.57 0.32 6.43; Ta -6.03 -0.09 7.90; N -7.63 -0.49 6.44; Ta 5.17 -3.29 7.91; Ta 3.17 -5.28 7.88; Cu 4.06 2.34 -9.10; Cu -5.11 -0.61 -9.03; Cu 3.68 -4.01 -8.94; N 4.78 1.12 9.30; N -3.64 3.52 9.32; N -4.82 -1.29 9.36; N 3.58 -3.67 9.34; Al -1.22 0.17 -10.63; Ta 7.17 -1.29 7.88; Al 0.94 1.90 -10.62; Ta 1.58 0.29 10.73; Ta -0.43 -1.71 10.77; Ta -1.23 1.09 10.84; N 5.56 -1.69 9.34; N -5.63 1.52 9.35; Al -0.81 -2.37 -10.86; Cu 1.42 -0.43 -11.08; Al 1.83 -2.91 -10.72; Ta 2.33 -2.45 10.75; Ta 0.78 3.10 10.84; Al -3.34 -1.95 -10.62; Cu 6.92 -0.77 -8.99; Cu -1.38 2.53 -11.00; Ta -3.23 -0.91 10.89; Al 3.89 -1.05 -10.82; Al -3.96 0.78 -10.82; Ta 3.59 2.30 10.76; Ta 4.33 -0.46 10.74; Cu 3.28 1.42 -11.08; Ta -4.02 1.91 10.80; Ta -2.07 3.94 10.80; Ta 0.35 -4.48 10.82; Cu 0.31 4.22 -11.00; Al 8.99 -0.05 -7.73; Al -3.52 3.54 -10.79; Al 6.06 -3.24 -9.70; N 7.55 0.33 9.31; N -7.63 -0.48 9.32; Al 5.76 1.00 -10.72; Ta -6.04 -0.11 10.79; Ta 3.14 -5.29 10.76; Cu 4.17 -3.54 -11.18; Ta 5.17 -3.30 10.88; Al -6.70 0.35 -10.81; Cu 6.38 -1.32 -11.18; Ta 7.16 -1.27 10.76; Al 8.47 0.38 -10.83"}, "run_times": ["relaxations with the learned potential PET-MAD, which propose the guest's sites, 3 runs (96 to 198 atoms): 100 to 583 s each on 16 vCPUs (AMD EPYC, Intel Xeon).", "r²SCAN relaxation, 2 runs (96 atoms): 94 to 146 s each on 8 vCPUs (AMD EPYC, Intel Xeon).", "r²SCAN single point, with a search for lower electronic states, in the DFT code, 2 runs (96 atoms): 359 to 673 s each on 8 vCPUs (AMD EPYC, Intel Xeon).", "PBEsol stresses of the perfect crystal, for its lattice, in the DFT code (6 atoms): 51 s on 16 vCPUs (AMD EPYC).", "PBEsol single point, with a search for lower electronic states, in the DFT code, 2 runs (96 atoms): 158 to 186 s each on 8 vCPUs (AMD EPYC, Intel Xeon).", "RPBE stresses of the perfect crystal, for its lattice, in the DFT code (6 atoms): 49 s on 16 vCPUs (AMD EPYC).", "RPBE single point, with a search for lower electronic states, in the DFT code, 2 runs (96 atoms): 235 to 246 s each on 8 vCPUs (AMD EPYC).", "r²SCAN relaxation, 16 runs (198 atoms): 16 to 63 s each on one H100.", "r²SCAN relaxation, 14 runs (198 atoms): 330 to 1,522 s each on 16 vCPUs (AMD EPYC, Intel Xeon, Intel Xeon 6975P-C).", "r²SCAN single point, with a search for lower electronic states, in the DFT code, 4 runs (198 atoms): 80 to 479 s each on one H100.", "r²SCAN single point, with a search for lower electronic states, in the DFT code, 8 runs (198 atoms): 1,248 to 4,166 s each on 16 vCPUs (AMD EPYC, Intel Xeon).", "PBEsol single point, with a search for lower electronic states, in the DFT code (198 atoms): 714 s on 16 vCPUs (AMD EPYC).", "PBEsol single point, with a search for lower electronic states, in the DFT code, 4 runs (198 atoms): 44 to 85 s each on one H100.", "RPBE single point, with a search for lower electronic states, in the DFT code (198 atoms): 1,405 s on 16 vCPUs (Intel Xeon).", "RPBE single point, with a search for lower electronic states, in the DFT code, 4 runs (198 atoms): 32 to 198 s each on one H100."]}